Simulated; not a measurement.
{"fragment": "Rh(acac)3", "formula": "RhC15H21O6", "abbreviations": {"acac": "acetylacetonate, C5H7O2"}, "face": "Rh(100)", "about": "Part of a network of reactions for the thermal atomic layer deposition of Rh on itself. The slab was cut from the crystal at rev-vdW-DF2's lattice (a = 3.811 Å), and is 7.6 Å thick, with its lowest 60% of atoms held. In rev-vdW-DF2 its surface energy is 14% above that of the lowest face that was tried, (111). In rev-vdW-DF2's tests of this slab with Cl, CO and an adatom, a finer k-mesh than the energies' moved an energy of adsorption by up to 0.01 eV (0.6%), a wider cell (where the site was the same) by 0.007 eV (0.4%), and more held layers by 0.02 eV (1.1%), where the percentages are of those energies' mean size.", "method": "Plane-wave PAW DFT. rev-vdW-DF2 made the structures and vibrations, from starts that learned potentials proposed, and r²SCAN+rVV10, optB88-vdW and RPBE are single points on those structures. optB88-vdW is close kin to rev-vdW-DF2, so their agreement shows little, and RPBE has no dispersion, so it binds large fragments too weakly. A star marks what is adsorbed. Each fragment is alone in its cell on a clean face, where a film that grows is crowded and rough. Energies are electronic, with no zero-point energy unless they say so. The slab is Rh125, with its lowest 75 atoms held, in a cell of 1.82 nm² by 27.5 Å, with a dipole correction. Its k-mesh is 2×2 shifted for structures and 3×3 shifted for energies, which are extrapolated from a Gaussian smearing of 0.2 eV. Each energy had a search for lower electronic states. rev-vdW-DF2's also tested for a magnet, and the other methods have spin only where it found one. Free molecules and solids were relaxed in rev-vdW-DF2 too, in cells and meshes of their own, and each method has one cutoff for them and the slab. Atoms count as bonded within 1.22 times the sum of their covalent radii plus 0.1 Å, and hollows of different stacking aren't told apart. Wavenumbers are with the slab held still, so by the reduced mass the stretch of a bond to one of its atoms is too low, by up to about half where that atom is much the lighter.", "search": "The learned potential PET-MAD relaxed 112 starts, which were made by bringing the free molecule down onto the face, so a form that lies behind a barrier isn't among them. It then tried 96 changes to the lowest. Another learned potential relaxed 144 more starts. DFT relaxed 3 of the proposed structures. Its metal stayed off the slab. ", "known_errors": ["Against 9 binding energies of H, O and small molecules on Ru, Rh and Ir, derived from measurements, the mean absolute error was 0.33 eV (29% of the mean size) in rev-vdW-DF2, 0.49 (43%) in r²SCAN+rVV10, 0.33 (29%) in optB88-vdW and 0.29 (25%) in RPBE. In rev-vdW-DF2, all of them were too strong. RPBE's error is mostly that of NH₃ and two alkanes, which it binds too weakly or not at all. In rev-vdW-DF2, 7 differences between them of over 0.2 eV (0.61 on average) were 25% off, and 100% had the right sign. So rev-vdW-DF2 missed our pass mark (0.2 eV and 25%, with differences under 50% off and 85% right in sign). Trends between faces are barely tested. No measured case had a halogen, a precursor or a large ligand, or was on Mo or a compound.", "In all 26 whole reactions that were checked against tabulated enthalpies (of metal halides, carbonyls and RuO₄), all four methods put the way from the gaseous precursor to the film too far uphill, by a mean 1.6 to 1.9 eV a molecule (47% to 57% of the mean size). Their spread doesn't show this error, and how it's shared among the steps is unknown.", "A random 75 early fragments were searched again, about three times as hard and from another seed. In rev-vdW-DF2 that found a state over 0.1 eV lower (3% of a mean formation energy) in 6 of them, by at most 0.8 eV. The larger ones among them had had about 50 to 65 starts on PET-MAD, where later ones have 112."], "adsorption_energy_eV": {"reaction": "Rh(acac)3(g) → Rh(acac)3*", "rev-vdW-DF2": -2.85, "r²SCAN+rVV10": -3.71, "optB88-vdW": -2.92, "RPBE": 0.83, "range": "4.54 eV, 176% of their mean size (0.86 eV without RPBE)", "signs": "differ, but only by RPBE's"}, "formation_energy_eV": {"reaction": "Rh(solid) + 15 CH4(g) + 6 H2O(g) → Rh(acac)3* + 25.5 H2(g)", "rev-vdW-DF2": 13.86, "r²SCAN+rVV10": 14.93, "optB88-vdW": 13.21, "RPBE": 20.48, "range": "7.27 eV, 47% of their mean size (1.72 eV without RPBE)", "signs": "agree"}, "desorption": {"about": "Whole, by detailed balance with an ideal gas, assuming that every collision sticks with no barrier, on 15 sites a nm². It may react sooner. The adsorbate's atoms vibrate harmonically on a rigid slab, with imaginary modes and those under 50 cm⁻¹ raised to that, which understates the entropy of what is loosely bound.", "°C": [200, 300, 400], "rev-vdW-DF2_zero_point_change_on_adsorbing_eV": -0.12, "free_energy_of_adsorption_at_10_Pa_eV": {"rev-vdW-DF2": [-1.2, -0.83, -0.47], "r²SCAN+rVV10": [-2.05, -1.68, -1.32], "optB88-vdW": [-1.27, -0.9, -0.53]}, "log10_rate_constant_per_s": {"rev-vdW-DF2": [-9.2, -3.7, 0.0], "r²SCAN+rVV10": [-18.3, -11.2, -6.4], "optB88-vdW": [-9.9, -4.3, -0.5], "range": [9.1, 7.5, 6.4]}, "unbound_at_this_structure_or_too_weakly_bound_for_a_rate_in": ["RPBE"]}, "in_rev-vdW-DF2": {"bonded": "C to 1 Rh (×5); O to 1 Rh (×2)", "bonds_to_the_slab_Å": {"C6–Rh(s)": [2.29], "C8–Rh(s)": [2.26], "C10–Rh(s)": [2.11], "O15–Rh(s)": [2.14], "C36–Rh(s)": [2.2], "C38–Rh(s)": [2.08], "O43–Rh(s)": [2.12]}, "own_bonds_Å": {"C2–C6": 1.52, "Rh1–O7": 2.0, "C6–O7": 1.32, "C6–C8": 1.47, "C8–C10": 1.45, "C10–C11": 1.51, "Rh1–O15": 2.03, "C10–O15": 1.37, "C16–C20": 1.51, "Rh1–O21": 2.0, "C20–O21": 1.28, "C20–C22": 1.41, "C22–C24": 1.4, "C24–C25": 1.51, "Rh1–O29": 2.01, "C24–O29": 1.28, "C30–C34": 1.5, "Rh1–O35": 2.03, "C34–O35": 1.27, "C34–C36": 1.45, "C36–C38": 1.5, "C38–C39": 1.52, "Rh1–O43": 2.01, "C38–O43": 1.39}, "bader_charge_e": -0.54, "bader_charges_e": {"Rh1": 1.41, "C2": 0.02, "C6": 0.62, "O7": -1.01, "C8": -0.11, "C10": 0.49, "C11": 0.01, "O15": -1.0, "C16": 0.02, "C20": 0.75, "O21": -1.04, "C22": -0.05, "C24": 0.74, "C25": 0.02, "O29": -1.06, "C30": 0.01, "C34": 0.79, "O35": -1.06, "C36": -0.13, "C38": 0.45, "C39": 0.02, "O43": -0.98}, "work_function_eV": {"clean": 5.37, "with_it": 4.07}, "d_band_centre_of_the_bonded_atoms_when_clean_eV": -1.69, "largest_move_of_a_slab_atom_Å": 0.12, "wavenumbers_cm-1": "12i 36 43 54 65 69 80 83 90 91 97 133 153 166 174 176 179 189 192 203 221 222 224 229 240 247 253 256 262 270 291 314 326 344 373 380 394 430 444 450 454 486 510 515 538 543 594 609 628 635 652 660 680 684 767 775 792 828 836 871 888 928 939 949 952 970 979 985 987 1002 1003 1008 1012 1017 1018 1067 1094 1153 1158 1177 1190 1228 1256 1300 1326 1330 1332 1337 1340 1346 1348 1377 1378 1383 1392 1400 1401 1406 1408 1416 1419 1421 1422 1428 1455 1479 1511 1542 2770 2841 2895 2904 2921 2930 2947 2954 2957 2960 2989 2992 2993 3003 3010 3014 3017 3034 3053 3054 3113", "poses_and_their_eV_above_it_on_the_structures_mesh": [["C to 1 Rh (×5); O to 1 Rh (×2)", 0.0], ["C to 1 Rh (×4); O to 1 Rh (×3); C to 2 Rh", 0.06]], "structure_Å": "Rh1 0.00 0.00 3.36; C2 1.64 3.80 2.84; H3 1.46 3.94 3.93; H4 2.71 3.61 2.69; H5 1.38 4.74 2.32; C6 0.81 2.62 2.37; O7 1.25 1.49 2.88; C8 -0.60 2.88 2.09; H9 -0.89 3.93 2.29; C10 -1.70 1.95 2.09; C11 -3.02 2.32 2.73; H12 -3.87 1.82 2.20; H13 -3.03 1.95 3.77; H14 -3.18 3.41 2.72; O15 -1.46 0.59 2.09; C16 2.86 -0.61 6.46; H17 2.82 -1.70 6.53; H18 3.75 -0.36 5.86; H19 2.98 -0.19 7.47; C20 1.63 -0.10 5.76; O21 1.43 -0.63 4.62; C22 0.83 0.88 6.38; H23 1.15 1.22 7.36; C24 -0.35 1.44 5.87; C25 -1.12 2.43 6.70; H26 -0.64 2.64 7.66; H27 -1.23 3.37 6.13; H28 -2.14 2.05 6.88; O29 -0.88 1.19 4.73; C30 -2.78 -3.26 3.40; H31 -2.87 -3.39 4.49; H32 -3.65 -2.68 3.06; H33 -2.79 -4.23 2.89; C34 -1.52 -2.49 3.10; O35 -1.34 -1.46 3.82; C36 -0.60 -2.99 2.10; H37 -0.60 -4.10 2.14; C38 0.80 -2.47 1.98; C39 1.85 -3.18 2.82; H40 2.86 -2.82 2.57; H41 1.82 -4.27 2.66; H42 1.67 -2.96 3.89; O43 0.96 -1.09 1.98; Rh(s) 1.14 2.56 0.11; Rh(s) -1.58 2.57 0.08; Rh(s) -1.57 -0.15 0.09; Rh(s) -1.52 -2.87 0.11; Rh(s) 1.15 -2.88 -0.03; Rh(s) 1.18 -0.21 0.08"}, "run_times": ["a search for a fragment's poses with the learned potential PET-MAD (168 atoms): 4,399 s on 16 vCPUs (Intel Xeon).", "relaxations with a learned potential, and not DFT (168 atoms): 62 s on one shared H100.", "rev-vdW-DF2 relaxation of a slab, 4 runs (125 to 168 atoms): 209 to 1,658 s each on 16 vCPUs (AMD EPYC, Intel Xeon).", "a run of the DFT code that needed more memory, 3 runs (125 to 168 atoms): 273 to 1,071 s each on 16 vCPUs (AMD EPYC, Intel Xeon).", "rev-vdW-DF2 single point on a slab, with a search for lower electronic states, 3 runs (125 to 168 atoms): 555 to 957 s each on 32 vCPUs (AMD EPYC, Intel Xeon).", "r²SCAN+rVV10 single point on a slab, with a search for lower electronic states, 2 runs (125 to 168 atoms): 551 to 1,498 s each on 16 vCPUs (Intel Xeon).", "optB88-vdW single point on a slab, with a search for lower electronic states, 2 runs (125 to 168 atoms): 192 to 224 s each on 16 vCPUs (AMD EPYC).", "RPBE single point on a slab, with a search for lower electronic states, 2 runs (125 to 168 atoms): 101 to 158 s each on 16 vCPUs (AMD EPYC).", "rev-vdW-DF2 single point on a slab, with a search for lower electronic states (125 atoms): 273 s on 16 vCPUs (Intel Xeon).", "rev-vdW-DF2 force constants of an adsorbate by finite differences in the DFT code, 8 runs (168 atoms): 1,658 to 7,093 s each on 16 vCPUs (AMD EPYC, Intel Xeon)."]}